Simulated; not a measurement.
{"formula": "TlCuZrTe2S", "space_group": "Cmcm", "property": "orbital make-up of the electronic states", "method": {"name": "r²SCAN+rVV10, with Löwdin's projections of the states", "program": "our DFT code", "known_error": "In our tests on 61 crystals, our DFT code and VASP agreed within 0.05 eV on a centre and 1 point on a share nine times in ten, but another choice of orbitals often changes a share by 10 to 60% of itself, and typically moves a centre by 0.1 eV, or by 0.3 for an early metal's d and 0.7 for a metal's p."}, "notes": ["Our DFT code projects the states on free atoms' orbitals, made orthogonal by Löwdin's method, and our own script averages over energy, so counts and shares are approximate.", "A shell's centre is the mean energy of the middle 80% of its filled states, over all its element's atoms, and its marks are the means around their 10% and 90% points. Its count includes its share of the bonds, so a formally empty shell has one too.", "Densities of states are of both spins, and are converged to about 5%, except beside narrow peaks and in dips. Those at the Fermi level are averaged over about 0.1 eV, so beside a steep edge they take in its tail.", "The rest of the states lies in shells that aren't named, such as most elements' outer s, or in no orbital, as between the atoms. Most metals' empty p shells aren't projected on, so their neighbours' counts and shares take in part of that weight.", "These states are calculated without spin–orbit coupling, which would split Te 5p and Tl 6p.", "The remaining notes are on the crystal's structure and ground state.", "r²SCAN+rVV10 puts Cu's and Ag's filled d levels too high, so such a compound's gap is typically 0.6 to 1.1 eV too narrow, and can close."], "values": {"filled_shells": {"Tl 6s": {"electrons_per_atom": 1.9, "centre_eV": -5.38, "lower_mark_eV": -7.0, "upper_mark_eV": -2.1}, "Tl 6p": {"electrons_per_atom": 1.1, "centre_eV": null, "lower_mark_eV": null, "upper_mark_eV": -1.5}, "Cu 3d": {"electrons_per_atom": 9.7, "centre_eV": -2.88, "lower_mark_eV": -4.3, "upper_mark_eV": -1.5}, "Zr 4d": {"electrons_per_atom": 2.9, "centre_eV": -3.29, "lower_mark_eV": null, "upper_mark_eV": -1.2}, "Te 5s": {"electrons_per_atom": 1.7, "centre_eV": -11.46, "lower_mark_eV": -12.1, "upper_mark_eV": -8.2}, "Te 5p": {"electrons_per_atom": 4.4, "centre_eV": -2.88, "lower_mark_eV": -5.3, "upper_mark_eV": -1.0}, "S 3p": {"electrons_per_atom": 4.8, "centre_eV": -4.1, "lower_mark_eV": -5.9, "upper_mark_eV": -1.3}}, "states_at_the_fermi_level_per_eV_per_atom": 0.015, "mean_states_per_eV_per_atom_in_ranges_from_the_fermi_level": {"−1.5 to 0 eV": 0.46, "−0.3 to 0 eV": 0.037, "0 to 0.3 eV": 0.069, "0 to 1.5 eV": 0.43}, "shares_at_the_fermi_level_percent": {"Zr 4d": 42, "Te 5p": 34, "Cu 3d": 9, "S 3p": 8, "Tl 6p": 2, "the rest": 3}, "states_at_the_fermi_level_per_eV_per_atom_of_its_element": {"Tl 6s": 0.0, "Tl 6p": 0.002, "Cu 3d": 0.009, "Zr 4d": 0.039, "Te 5s": 0.0, "Te 5p": 0.016, "S 3p": 0.008}}, "structure": {"cell": {"a": 3.95, "b": 15.126, "c": 10.092}, "sites": [["Tl", "4c", 0, 0.2745, 0.25], ["Cu", "4c", 0, 0.5275, 0.25], ["Zr", "4a", 0, 0, 0], ["Te", "8f", 0, 0.3635, 0.5527], ["S", "4c", 0, 0.9474, 0.25]], "relaxed_in": "r²SCAN+rVV10", "starting_structure": "a calculated one from the Open Quantum Materials Database"}, "ground_state": {"method": "r²SCAN+rVV10", "program": "our DFT code", "energy_above_hull_meV_per_atom": 5, "magnetic_order": "none"}, "notes_on_the_results": {"notes": ["Part of Tl 6p lies far down, among the s bands, which pull its lower mark down to −12.3 eV, and can pull its centre too, which comes out at −5.48 eV, so neither is given as a value.", "Part of Zr 4d lies far down, among the s bands, which pull its lower mark down to −8.4 eV, so that isn't given as a value.", "Energies are from the Fermi level, and states are counted down to −12 eV, or −17 for Tl 6s, Tl 6p, Zr 4d, Te 5s, Te 5p and S 3p. A shell may have gaps between its marks, so its centre is a mean and needn't be a level. Weight in a distant band can pull a mark far out, and the centre too.", "Within 1.5 eV of the Fermi level the density of states, per eV and atom and averaged over about 0.1 eV, is highest (0.87) at +1.45 eV. Within 1.5 eV of the Fermi level it is lowest (0.012) at −0.05 eV."]}, "run_times": {"this_property": ["Our DFT code, r²SCAN+rVV10 single point with density of states (12 atoms, 324 k-points, 2,023-point k-mesh for the density of states): 98 s on 16 vCPUs (Intel Xeon)."]}}